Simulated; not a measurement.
{"formula": "NiTaO4", "space_group": "P2/c", "property": "Bader charges", "method": {"name": "r²SCAN+U (U = 2.4 eV on Ni), with Bader's analysis of the density", "program": "our DFT code", "known_error": "In our tests on over 100 crystals, our DFT code's and VASP's mean charges of an element differed by 0.01 e in the median, and by about 0.3 e at most, in perchlorates, where our DFT code's match a calculation with all the electrons."}, "notes": ["Sites are numbered by element in the order of the structure's list, and are given only where an element's atoms differ by 0.05 e or more.", "A Bader charge is not an oxidation state: in a salt it's usually smaller, and in an alloy it also counts how the atoms share the space.", "Our own script averages the atoms' charges, and gives any maximum of the density on a bond between two like atoms of a non-metal or metalloid to those atoms.", "The values leave out spin–orbit coupling.", "The remaining notes are on the crystal's structure and ground state.", "In our tests on oxides, the gap in r²SCAN with a U missed measured ones by 0.5 eV on average, and was about as often too wide as too narrow.", "r²SCAN+U can choose the wrong magnetic order, or give one to a crystal that really has none."], "caution": "The crystal's structure or ground state is in some doubt; see the notes after the results.", "structure": {"cell": {"a": 4.524, "b": 5.446, "c": 5.067, "beta": 93.75}, "sites": [["Ni", "2e", 0, 0.1481, 0.25], ["Ta", "2f", 0.5, 0.6829, 0.25], ["O", "4g", 0.231, 0.1034, 0.909], ["O", "4g", 0.2692, 0.3862, 0.4137]], "relaxed_in": "r²SCAN+U (U = 2.4 eV on Ni)", "starting_structure": "a calculated one from the Open Quantum Materials Database"}, "values": {"mean_charges_e": {"Ni": 1.54, "Ta": 3.02, "O": -1.14}, "charges_of_unlike_sites_e": {"O1": -1.1, "O2": -1.18}, "mean_basin_volumes_Å3": {"Ni": 7.6, "Ta": 9.1, "O": 11.4}}, "ground_state": {"method": "r²SCAN+U", "program": "our DFT code", "energy_above_hull_meV_per_atom": 100, "magnetic_order": "ferromagnetic"}, "notes_on_the_results": {"notes": ["The remaining notes are on the crystal's structure and ground state.", "Another structure of this formula, one built by analogy with a form of FeTaO₄, in space group I4_1md, lies 10 meV per atom below the crystal."]}, "run_times": {"this_property": ["Our DFT code, r²SCAN+U single point with Bader charges (12 atoms, 336 k-points, spin-polarised): 30 s on 16 vCPUs (AMD EPYC)."]}}